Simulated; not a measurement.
{"film": "ZrAl3", "face": "D0₂₃-ZrAl₃(110)", "precursor": "Zr(N(CH3)2)4", "co_reactants": ["Al(CH3)3"], "about": "A calculated cycle of thermal atomic layer deposition (ALD), in growth on one face of the film itself, so it says nothing of nucleation on another material. Its values are calculated, and use a measurement only where they say so. The precursor and the process may never have been tried, and volatility wasn't calculated. * marks an adsorbed species, (g) a gas and (s) a solid. Formulas show which atoms are joined, and no multiple bonds.", "caveat": "In rev-vdW-DF2's tests of this slab with Cl, CO and an adatom, a finer k-mesh than the energies' moved an energy of adsorption by up to 0.03 eV (1.9%), a wider cell (where the site was the same) by 0.01 eV (0.7%), and more held layers by 0.05 eV (3.6%), where the percentages are of those energies' mean size. The film is taken to be this form of the crystal, though it may grow in another, or be amorphous.", "series": ["Thermal ALD on D0₂₃-ZrAl₃(110) with Al(CH3)3, in which the metal's precursor changes", "Thermal ALD on D0₂₃-ZrAl₃(110) from Zr(N(CH3)2)4, in which the co-reactant changes", "Thermal ALD from Zr(N(CH3)2)4 and Al(CH3)3, in which the film or its face changes"], "conditions": "Single Al(CH3)3 units are in equilibrium with larger molecules, which are taken to land as such units with no barrier.", "method": {"slab": "The slab was cut from the crystal at rev-vdW-DF2's lattice (a = 4.007, c = 17.296 Å), and is 8.6 Å thick, with its lowest 57% of atoms held and Al outermost. In rev-vdW-DF2 it had the lowest surface energy of 26 endings of 5 low-index faces that aren't polar, each in its smallest cell, at chemical potentials midway between those of the film's equilibria with its two neighbouring solids.", "dft": "Plane-wave PAW DFT in our DFT code. Each adsorbed fragment and each step was calculated alone on a slab about 11 to 14 Å wide. Learned potentials proposed poses and paths, and rev-vdW-DF2 gave the structures and the adsorbates' harmonic vibrations. r²SCAN+rVV10, optB88-vdW and RPBE are single points on those. optB88-vdW is close kin to rev-vdW-DF2, so their agreement shows little. RPBE has no dispersion, and can leave a molecule unbound on those structures, which acts as a false barrier to its landing, so its kinetics means little for bulky precursors.", "network": "The steps were listed by rule: the loss of each ligand, the scissions of small fragments, chosen transfers of H and of ligands, and the ways to volatile products. A step outside that list may be faster. A metal complex or silane that any of our cycles doses is taken only in the pose in which it lands, even where a step makes it on the face. Some have a form that is lower by 0.2 to about 2 eV, so such a step can be far too slow. A larger ligand breaks down only by the one or two routes that a rough search with the learned potential PET-MAD found easiest, and takes H in one order. That choice matters: for one Ru precursor, adding other cycles' carbon fragments cut the growth 7 to 600 times, and the precursor's own deposition thousands of times. The co-reactant by itself runs on all this cycle's steps, which depend on the precursor's ligands, so its own deposit, and whether growth counts as self-limited, can differ greatly between cycles on one face.", "rates": "Harmonic transition-state theory, on the adsorbates' own modes less a saddle's lowest, with those under 50 cm⁻¹ raised to that, and ideal gases with their full entropy. There's no tunnelling, and equivalent paths count once. Diffusion and a molecule's landing in its adsorbed state are assumed to have no barrier. An atom joins or leaves a solid, with no barrier, as a bare adatom. On a flat face a lone one usually lies well above the solid, so the last ligand may leave more easily at a real step or island. A metal atom can also do so with one of the face's O, as at a kink, and in a further run with one halogen. Either can give etching, which may or may not be real. Where DFT's layers of a compound film's own elements, or of Al or Zn, gather into islands, atoms also pass straight between those and the solids, which can speed etching as well as growth, though a step's values are a lone adatom's. Other atoms first have to leave theirs.", "simulation": "Our own mean-field rate equations, with 15 sites a nm² and nothing fitted to measurements, ran from the clean face for up to 100 cycles. Residues can go on building up for thousands, so even a growth that isn't marked as still changing may later fall, or stop. By-products never return, one with a metal, Si or B but no C or H leaves no faster than its vapour pressure in that functional allows (where it isn't also a reactant, and the calculated solids and 100 Pa of O2 can make it up; RPBE's is often many powers of ten above the others', and can give false etching), and the face keeps its structure. In a cycle, residues stay on top and block the face, and a solid that their chemical potentials favour is only noted. The precursor was also run by itself, on the steps that all its cycles on this face share, and once more with its metal's carbides, nitrides, oxides and phosphides free to grow and one atomic layer of the film within reach. Any carbon of its own can also become graphite, with no barrier, in a third such run, and in no other. In those three its own O, and its N except on a nitride, are crowded as its other fragments are. No other solid has a surface of its own, so the model can miss the growth of an oxide that ends a real window. The cycles ended sooner only where they repeated exactly, or were very slow to integrate. Any others are marked as still changing if their deposit varied by over 5% plus 0.005 atoms a nm² in the last 30, unless they swing. A swing's mean can depend on the time steps. The metal and each calculated compound of the film's two elements can grow, with no barrier to nucleation or to mixing, though a bare metal atom reaches a compound only through its pure solid, and one atomic layer of the earlier film can react in each cycle, or in the whole of a reactant's run by itself. Many windows rest on that depth. Bare foreign adatoms that are under 1e-20 a site name no solid, unless the face also holds islands of them, or bare carbon chains.", "crowding": "A fragment's binding weakens as in DFT's layers of it, or of one with the same two or more atoms other than H, and steeply beyond the densest, which a small cell can make too sharp for a large ligand. Any other, and NH3, is raised by the layer's spreading pressure times its van der Waals footprint, and if it's volatile by at most its binding. Any attraction in DFT's layers is left out, unless single atoms gather into islands. A gas with a calculated vapour pressure counts as volatile above 1e-4 Pa, a sharp switch that can itself start or stop the growth. Only this cycle's own layers lend their curves, so another cycle on this face may crowd the same fragment differently. A molecule that may lie on top of the layer takes almost no room, so one that evaporates slowly can pile up past a layer. A metal complex's saddle is raised as its reactants are, and any other by the mean of its two sides. There are no hydrogen bonds between unlike species, so NH3 and H2O are hindered too much. In 5678 of our rev-vdW-DF2 calculations of a fragment or a saddle in a layer of another, made after this rule was chosen, the mean rise was 0.52 eV, and 0.80 eV by this rule, whose mean error was 0.50 eV (77% of the rises' mean size). 40% of those layers were of O, CO, Cl or F, and 75% on pure metals. A full layer can jam, since a step's products need their whole size in it, which can give a false lack of growth. Growth can be very sensitive to those sizes: making one residue 7% smaller cut one cycle's a hundredfold, and giving fragments that differ only in H their own sizes, in place of one, moved some onsets by over 200 K, in several functionals alike. The model also assumes that H crowds only H, that bare metal atoms crowd only each other, that a co-reactant's own O, N, halogen, Si, B, Al or Zn species crowd only each other (but for O beside a halide or oxide precursor), and that all the rest crowd each other. In DFT's layers those groups do crowd each other. The assumption stands in for a real layer's defects and for reactions on top of it, so the groups' amounts can add up to more than a real face holds. One further run has a single group. Where a layer was calculated in two cells, and its lone fragment binds more strongly in the wider one than in the narrower, that gain is left out, as is any smaller repulsion."}, "checks_against_measurements": ["This model missed our pass mark against published processes (70% of each outcome right, and temperatures within 50 K, better than guessing their median and 75% in order). So did an earlier version, whose cases guided its changes. It ran at its own doses, on flat faces, and is fitted to no case, but wasn't built blind to any. Growth counted, self-limited or not, at any temperature that the paper tried, unless one foreign solid stayed favoured. The figures are rev-vdW-DF2's. Its new cases are too few for a pass. Of 6 processes that grew the metal, it grew it in 3, but all of those are just old cases with one more dose. In 6 that grew an oxide or a nitride, it grew no metal, but nothing else either. For 7 precursors, its temperatures of decomposition were a mean 219 K from the published ones (42% of the absolute temperature; +162 K with its sign), or 120 K (23%; +40 K) if their carbon can become graphite, against 85 K for guessing their median. Many of the published ones are only upper bounds, and one is disputed. On the old cases, which are no test of the changes, it grew the metal in 19 of the 24 that did (RPBE in 4, and rev-vdW-DF2 in 2 if every adsorbate crowds every other), and wrongly in 3 of the 11 that didn't. It was off by 78 K (16%; +58 K) in 18 lowest reported temperatures of growth, against 47 K for guessing, and by 267 K (50%; +255 K) in 8 of decomposition, or 126 K (24%; +37 K) with graphite, against 86 K. Temperatures outside 50 to 650 °C count as those ends, and without graphite 9 of the 15 precursors didn't decompose below 650 °C. Most of the processes that grew the metal burn the ligands of Ru, Rh or Ir, and none confirms the model's growth from a chloride, or of a silicide or an aluminide.", "The model also missed our pass mark on published processes for Co, Cu, Ni, Pt, W and four nitrides, with no silicide or aluminide among them. They were listed beforehand, but the model was then changed after runs on closely related cycles, and a few weren't calculated. In rev-vdW-DF2 it grew the metal in 13 of 15 that did (7 if every adsorbate crowds every other, and 4 in RPBE), though two of those were only a Cu precursor's own decomposition. The count stayed at 13 until more of nitrogen's steps were added, which made it 14, but that came after these results had been seen, so the gain is no test. It grew the metal in just 2 of 12 more that had been set aside as poorer tests. It grew a conducting nitride in 2 of 10 that did, and only from 450 °C. Of 28 that gave an oxide, another nitride or nothing, it wrongly grew the conductor in 11 (4 with that crowding), and nothing in 14. With O₂ or O₃ as the only co-reactant, all 12 processes of Co, Cu, Ni and W really gave oxides, but it gave the metal in 7. It was off by a mean 122 K (23% of the absolute temperature; +89 K with its sign) in 11 lowest reported temperatures of growth, most of all on the nitrides, against 79 K for guessing their median. In 11 temperatures of decomposition, many only bounds and none on Cu or Ni, it was off by 264 K (51%; +264 K), or 135 K (26%; +84 K) with graphite, against 66 K. Those figures count as 650 °C the 2 that didn't grow below that, and the 7 that didn't decompose (1 with graphite).", "Against the tabulated enthalpies of 26 whole reactions of 12 precursors (halides, carbonyls and RuO₄), for each molecule of precursor, the mean absolute error was 1.57 eV (47% of the mean size) in rev-vdW-DF2, 1.59 (47%) in r²SCAN+rVV10, 1.94 (57%) in optB88-vdW and 1.76 (52%) in RPBE. Every one was too far uphill in every method, so the methods' spread doesn't show this error. VASP repeated three of them in all but RPBE, and was a further 0.05 to 0.36 eV uphill (2% to 13% of the error). In rev-vdW-DF2, 93 differences between them of over 0.3 eV (5.1 on average) were 15% off, and 95% had the right sign. So rev-vdW-DF2 missed our pass mark (0.5 eV and 15%). For 3 that burn two precursors' ligands, the mean absolute error was 5.53 eV (8.9% of the mean size) in rev-vdW-DF2, 4.46 (7.1%) in r²SCAN+rVV10, 5.67 (9.1%) in optB88-vdW and 4.88 (7.8%) in RPBE. So rev-vdW-DF2 missed our pass mark (the same).", "Against 15 barriers of small molecules on Ru, Rh, Ir and NiAl, derived from measurements (three are those of functionals that match molecular beams, one of them RPBE), the mean absolute error was 0.41 eV (46% of the mean size) in rev-vdW-DF2, 0.50 (55%) in r²SCAN+rVV10, 0.35 (39%) in optB88-vdW and 0.16 (18%) in RPBE. On average rev-vdW-DF2 put the 7 from the gas 0.56 eV (77%) too low, the 5 splittings on the surface 0.29 eV (31%) too low and the 3 recombinations 0.28 eV (22%) too high. In rev-vdW-DF2, 29 differences between them of over 0.2 eV (0.87 on average) were 58% off, and 86% had the right sign. So rev-vdW-DF2 missed our pass mark (0.2 eV and 25%, with differences under 50% off and 85% right in sign). RPBE met it. Trends between faces are barely tested. No measured case had a halogen, a precursor or a large ligand, or was on Mo or a silicide.", "Against 9 binding energies of H, O and small molecules on Ru, Rh and Ir, derived from measurements, the mean absolute error was 0.33 eV (29% of the mean size) in rev-vdW-DF2, 0.49 (43%) in r²SCAN+rVV10, 0.33 (29%) in optB88-vdW and 0.29 (25%) in RPBE. In rev-vdW-DF2, all of them were too strong. RPBE's error is mostly that of NH₃ and two alkanes, which it binds too weakly or not at all. So rev-vdW-DF2 missed our pass mark (0.2 eV and 25%, with differences under 50% off and 85% right in sign). Trends between faces are barely tested. No measured case had a halogen, a precursor or a large ligand, or was on Mo or a compound."], "this_network": {"fragments": 53, "steps": {"with a saddle": 85, "with no saddle on their lowest proposed path": 2}, "layers": 15}, "how_steps_are_given": "All are for the bare face, and count from reactants that lie apart, so crowding changes them. A rate is the constant times each reactant's coverage, and a landing's is for one site at its dose's pressure. The lists of fastest steps rank only scissions, chosen transfers and desorption, and not additions or most other reverse steps, which may be faster.", "cycle": {"simulation": "rev-vdW-DF2's at 275 °C", "outcome": "unlimited growth, with solid C favoured; the co-reactant by itself, from the clean face, goes on depositing its own metal; the precursor by itself deposits more if its residues can form ZrC", "its last cycle's balance for each Zr atom, to two figures, without traces but with side reactions, which an endless supply of gas can make huge": "Zr(N(CH3)2)4(g) + 3.8 Al(CH3)3(g) → ZrAl3(s) + 0.75 Al(N(CH3)2)(CH3)2(g) + 3.2 CH3NCH2(g) + 4.7 C2H2(g) + 11 H2(g) + 0.28 CH3(g) + 0.052 CH4(g)", "route": "One closed route along that cycle's net flows, for one unit of ZrAl3. Others run beside it, so its net reaction needn't be the balance.", "net": {"reaction": "Zr(N(CH3)2)4(g) + 3 Al(CH3)3(g) → ZrAl3(s) + 4 CH3NCH2(g) + 9/2 C2H2(g) + 11 H2(g)", "electronic energy, and free energy at 200, 300 and 400 °C with each gas at 1 bar, in eV": {"rev-vdW-DF2": [18.81, 7.6, 5.76, 3.89], "r²SCAN+rVV10": [20.62, 9.41, 7.57, 5.7], "optB88-vdW": [19.16, 7.95, 6.11, 4.24], "RPBE": [17.83, 6.62, 4.78, 2.91]}}, "doses": [{"dose": "Zr(N(CH3)2)4", "sum": "Zr(N(CH3)2)4(g) + 3 Al* → ZrAl3(s) + 4 CH3NCH2(g) + 2 H2(g)", "steps": [{"step": "Zr(N(CH3)2)4(g) → Zr(N(CH3)2)4*", "rev-vdW-DF2": [-2.56, 0.0, 3.7, 3.7, 3.6], "r²SCAN+rVV10": [-2.82, 0.0, 3.7, 3.7, 3.6], "optB88-vdW": [-2.67, 0.0, 3.7, 3.7, 3.6], "RPBE": [-0.17, 0.0, -6.2, -6.2, -6.2]}, {"step": "Zr(N(CH3)2)4* → Zr(N(CH3)2)3* + N(CH3)2*", "rev-vdW-DF2": [-1.14, 0.17, 11.1, 11.4, 11.6], "r²SCAN+rVV10": [-1.2, 0.13, 11.5, 11.7, 11.9], "optB88-vdW": [-1.04, 0.21, 10.6, 11.0, 11.2], "RPBE": [-1.29, 0.27, 10.0, 10.5, 10.8], "bonds_at_the_saddle": "Zr–N 3.24 Å", "log10_prefactor": 12.9}, {"step": "Zr(N(CH3)2)3* → Zr(N(CH3)2)2* + N(CH3)2*", "rev-vdW-DF2": [-0.53, 0.94, 2.6, 4.4, 5.6], "r²SCAN+rVV10": [-0.56, 1.09, 1.1, 3.1, 4.5], "optB88-vdW": [-0.48, 0.92, 2.9, 4.6, 5.8], "RPBE": [-0.57, 0.95, 2.6, 4.3, 5.5], "bonds_at_the_saddle": "Zr–N 3.39 Å", "log10_prefactor": 12.6}, {"step": "Zr(N(CH3)2)2* → Zr(CH3NCH2)(N(CH3)2)* + H*", "rev-vdW-DF2": [0.0, 0.55, 8.4, 9.2, 9.7], "r²SCAN+rVV10": [0.0, 0.59, 7.9, 8.8, 9.4], "optB88-vdW": [0.04, 0.6, 7.8, 8.7, 9.3], "RPBE": [0.16, 0.62, 7.6, 8.5, 9.1], "bonds_at_the_saddle": "C–H 1.63 Å", "log10_prefactor": 14.0}, {"step": "Zr(CH3NCH2)(N(CH3)2)* → Zr(N(CH3)2)* + CH3NCH2*", "rev-vdW-DF2": [0.96, 1.47, -1.5, 1.3, 3.2], "r²SCAN+rVV10": [1.08, 1.62, -3.0, 0.0, 2.1], "optB88-vdW": [0.91, 1.38, -0.5, 2.1, 3.9], "RPBE": [0.66, 1.01, 3.5, 5.4, 6.7], "bonds_at_the_saddle": "Zr–N 3.49 Å", "log10_prefactor": 14.2}, {"step": "Zr(N(CH3)2)* → Zr* + N(CH3)2*", "rev-vdW-DF2": [-0.05, 0.97, 1.9, 3.6, 4.9], "r²SCAN+rVV10": [-0.09, 1.06, 0.9, 2.9, 4.2], "optB88-vdW": [-0.04, 0.96, 2.0, 3.7, 4.9], "RPBE": [0.25, 1.26, -1.2, 1.1, 2.7], "bonds_at_the_saddle": "Zr–C 3.46 Å", "log10_prefactor": 12.2}, {"step": "N(CH3)2* → CH3NCH2* + H*", "times": "3", "rev-vdW-DF2": [0.98, 1.55, -1.7, 1.0, 2.8], "r²SCAN+rVV10": [1.07, 1.67, -3.0, -0.1, 1.9], "optB88-vdW": [0.95, 1.49, -1.1, 1.4, 3.3], "RPBE": [1.18, 1.46, -0.7, 1.8, 3.5], "bonds_at_the_saddle": "C–H 2.05 Å", "log10_prefactor": 14.6}, {"step": "CH3NCH2* → CH3NCH2(g)", "times": "4", "rev-vdW-DF2": [1.59, 1.59, 1.7, 4.6, 6.5], "r²SCAN+rVV10": [1.68, 1.68, 0.8, 3.8, 5.9], "optB88-vdW": [1.64, 1.64, 1.2, 4.1, 6.2], "RPBE": [0.67, 0.67, 11.6, 12.7, 13.1], "log10_prefactor": 18.6}, {"step": "2 H* → H2*", "times": "2", "note": "Its top is the highest of several saddles.", "rev-vdW-DF2": [0.5, 1.0, 2.9, 4.7, 6.0], "r²SCAN+rVV10": [0.6, 1.1, 1.8, 3.8, 5.2], "optB88-vdW": [0.48, 1.07, 2.1, 4.1, 5.5], "RPBE": [0.38, 1.03, 2.6, 4.5, 5.8], "bonds_at_the_saddle": "H–H 1.08 Å", "log10_prefactor": 13.5}, {"step": "H2* → H2(g)", "times": "2", "rev-vdW-DF2": [0.06, 0.06, 11.4, 11.4, 11.3], "r²SCAN+rVV10": [0.05, 0.05, 11.5, 11.4, 11.4], "optB88-vdW": [0.07, 0.07, 11.3, 11.3, 11.2], "RPBE": [-0.01, 0.0, 12.1, 11.9, 11.8], "log10_prefactor": 11.9}, {"step": "Zr* → Zr(s)", "reaction_energy_eV": {"rev-vdW-DF2": -0.55, "r²SCAN+rVV10": -0.43, "optB88-vdW": -0.56, "RPBE": -0.34}}, {"step": "1/3 Zr(s) + Al* → 1/3 ZrAl3(s)", "times": "3", "reaction_energy_eV": {"rev-vdW-DF2": -0.68, "r²SCAN+rVV10": -0.76, "optB88-vdW": -0.66, "RPBE": -0.64}}]}, {"dose": "Al(CH3)3", "sum": "3 Al(CH3)3(g) → 3 Al* + 9/2 C2H2(g) + 9 H2(g)", "steps": [{"step": "Al(CH3)3(g) → Al(CH3)3*", "times": "3", "rev-vdW-DF2": [-1.23, 0.0, 5.0, 4.9, 4.9], "r²SCAN+rVV10": [-1.44, 0.0, 5.0, 4.9, 4.9], "optB88-vdW": [-1.17, 0.0, 5.0, 4.9, 4.9], "RPBE": [-0.35, 0.0, 2.8, 2.4, 2.1]}, {"step": "Al(CH3)3* → Al(CH3)2* + CH3*, with no saddle by assumption", "times": "3", "note": "Many starts of Al(CH3)3* fell apart as they relaxed on the learned potential PET-MAD, so the simulation lets it split and rejoin with no saddle, beside any path that has one. DFT didn't test that.", "reaction_energy_eV": {"rev-vdW-DF2": 0.03, "r²SCAN+rVV10": 0.13, "optB88-vdW": 0.02, "RPBE": -0.11}}, {"step": "Al(CH3)2* → Al(CH3)* + CH3*", "times": "3", "rev-vdW-DF2": [-0.11, 0.01, 12.6, 12.7, 12.7], "r²SCAN+rVV10": [-0.11, 0.04, 12.3, 12.4, 12.4], "optB88-vdW": [-0.12, 0.0, 12.7, 12.7, 12.7], "RPBE": [-0.23, 0.0, 12.7, 12.7, 12.7], "bonds_at_the_saddle": "Al–C 2.52 Å", "log10_prefactor": 12.7}, {"step": "Al(CH3)* → Al* + CH3*", "times": "3", "rev-vdW-DF2": [0.13, 0.81, 3.8, 5.2, 6.2], "r²SCAN+rVV10": [0.23, 0.9, 2.8, 4.4, 5.5], "optB88-vdW": [0.11, 0.82, 3.6, 5.1, 6.1], "RPBE": [0.17, 0.91, 2.7, 4.3, 5.5], "bonds_at_the_saddle": "Al–C 2.36 Å", "log10_prefactor": 12.3}, {"step": "CH3* → CH2* + H*", "times": "9", "rev-vdW-DF2": [-0.19, 1.27, -0.1, 2.0, 3.5], "r²SCAN+rVV10": [-0.21, 1.28, -0.2, 1.9, 3.4], "optB88-vdW": [-0.19, 1.35, -0.9, 1.3, 2.9], "RPBE": [-0.04, 1.44, -1.8, 0.6, 2.3], "bonds_at_the_saddle": "C–H 1.62 Å", "log10_prefactor": 13.2}, {"step": "CH2* → CH* + H*", "times": "9", "rev-vdW-DF2": [0.4, 1.18, 2.0, 3.9, 5.3], "r²SCAN+rVV10": [0.32, 1.28, 0.9, 3.1, 4.6], "optB88-vdW": [0.4, 1.22, 1.6, 3.6, 5.0], "RPBE": [0.58, 1.36, 0.1, 2.4, 4.0], "bonds_at_the_saddle": "C–H 1.75 Å", "log10_prefactor": 14.3}, {"step": "2 CH* → C2H2*", "times": "9/2", "rev-vdW-DF2": [-0.13, 0.97, 2.0, 3.8, 5.0], "r²SCAN+rVV10": [-0.02, 1.27, -1.2, 1.1, 2.8], "optB88-vdW": [-0.02, 1.03, 1.3, 3.3, 4.6], "RPBE": [-0.18, 0.96, 2.1, 3.9, 5.1], "bonds_at_the_saddle": "C–C 2.19 Å", "log10_prefactor": 12.3}, {"step": "C2H2* → C2H2(g)", "times": "9/2", "rev-vdW-DF2": [2.53, 2.53, -9.3, -4.7, -1.4], "r²SCAN+rVV10": [2.78, 2.78, -12.0, -6.9, -3.3], "optB88-vdW": [2.47, 2.47, -8.7, -4.2, -1.0], "RPBE": [1.86, 1.86, -2.1, 1.2, 3.6], "log10_prefactor": 17.6}, {"step": "2 H* → H2*", "times": "9", "values": "as above"}, {"step": "H2* → H2(g)", "times": "9", "values": "as above"}]}]}, "competing_reactions": {"fastest_steps_of_each_reactant_and_ligand": {"Zr(N(CH3)2)4*": [{"step": "Zr(N(CH3)2)4* → Zr(N(CH3)2)3* + N(CH3)2*", "values": "as above"}, {"step": "Zr(N(CH3)2)4* → Zr(CH3NCH2)(N(CH3)2)3* + H*", "rev-vdW-DF2": [-0.27, 0.78, 6.2, 7.4, 8.2], "r²SCAN+rVV10": [-0.31, 0.86, 5.3, 6.7, 7.6], "optB88-vdW": [-0.25, 0.83, 5.7, 7.0, 7.9], "RPBE": [-0.15, 0.92, 4.7, 6.2, 7.2], "bonds_at_the_saddle": "C–H 1.61 Å", "log10_prefactor": 14.3}, {"step": "Zr(N(CH3)2)4* + H* → Zr(N(CH3)2)3* + HN(CH3)2*", "rev-vdW-DF2": [-0.47, 1.24, 0.7, 2.9, 4.5], "r²SCAN+rVV10": [-0.53, 1.3, 0.1, 2.4, 4.1], "optB88-vdW": [-0.34, 1.36, -0.6, 1.9, 3.6], "RPBE": [-0.83, 1.3, 0.0, 2.4, 4.0], "bonds_at_the_saddle": "Zr–N 4.00 Å, N–H 1.51 Å", "log10_prefactor": 13.8}, {"step": "Zr(N(CH3)2)4* → Zr(N(CH3)2)4(g)", "rev-vdW-DF2": [2.56, 2.56, -2.6, 1.9, 5.0], "r²SCAN+rVV10": [2.82, 2.82, -5.3, -0.3, 3.2], "optB88-vdW": [2.67, 2.67, -3.8, 0.9, 4.2], "RPBE": [0.17, 0.17, 13.0, 13.1, 13.1], "log10_prefactor": 24.5}], "Al(CH3)3*": [{"step": "Al(CH3)3* → Al(CH3)2* + CH3*", "note": "In DFT further bonds parted beyond its top.", "rev-vdW-DF2": [0.03, 0.03, 12.6, 12.6, 12.7], "r²SCAN+rVV10": [0.13, 0.13, 12.4, 12.4, 12.5], "optB88-vdW": [0.02, 0.02, 12.6, 12.6, 12.7], "RPBE": [-0.11, 0.01, 12.7, 12.7, 12.7], "bonds_at_the_saddle": "Al–C 2.56 Å", "log10_prefactor": 12.9}, {"step": "Al(CH3)3* → Al(CH3)3(g)", "rev-vdW-DF2": [1.23, 1.23, 5.9, 8.0, 9.4], "r²SCAN+rVV10": [1.44, 1.44, 3.6, 6.1, 7.8], "optB88-vdW": [1.17, 1.17, 6.4, 8.4, 9.8], "RPBE": [0.35, 0.35, 13.0, 13.1, 13.1], "log10_prefactor": 18.8}], "N(CH3)2*": [{"step": "N(CH3)2* → CH3NCH2* + H*", "values": "as above"}, {"step": "N(CH3)2* → CH3N* + CH3*", "rev-vdW-DF2": [-0.1, 2.13, -7.3, -3.5, -0.8], "r²SCAN+rVV10": [-0.07, 2.31, -9.1, -5.0, -2.1], "optB88-vdW": [-0.21, 2.08, -6.7, -3.0, -0.4], "RPBE": [-0.07, 2.15, -7.4, -3.6, -0.9], "bonds_at_the_saddle": "N–C 2.25 Å", "log10_prefactor": 15.3}], "CH3*": [{"step": "CH3* → CH2* + H*", "values": "as above"}, {"step": "CH3* → CH3(g)", "rev-vdW-DF2": [2.19, 2.19, -6.6, -2.8, -0.2], "r²SCAN+rVV10": [2.03, 2.03, -5.0, -1.5, 1.0], "optB88-vdW": [2.19, 2.19, -6.7, -2.8, -0.2], "RPBE": [1.84, 1.84, -3.0, 0.2, 2.4], "log10_prefactor": 16.4}]}, "the_precursor_alone": {"gases_given_off_less_taken_up_per_nm2": {"CH3NCH2(g)": 830, "H2(g)": 430, "Zr(N(CH3)2)4(g)": -210, "C2H2(g)": 6.2, "HCN(g)": 0.65, "C2H4(g)": 0.25, "HN(CH3)2(g)": 0.11}, "left_on_each_nm2": {"N*": 7.1, "Zr*": 1.2, "C*": 0.89, "C2*": 0.54}, "one_of_its_routes": "Zr(N(CH3)2)4(g) → Zr(s) + 4 CH3NCH2(g) + 2 H2(g)", "steps": [{"step": "Zr(N(CH3)2)4(g) → Zr(N(CH3)2)4*", "values": "as above"}, {"step": "Zr(N(CH3)2)4* → Zr(N(CH3)2)3* + N(CH3)2*", "values": "as above"}, {"step": "Zr(N(CH3)2)3* → Zr(N(CH3)2)2* + N(CH3)2*", "values": "as above"}, {"step": "Zr(N(CH3)2)2* → Zr(CH3NCH2)(N(CH3)2)* + H*", "values": "as above"}, {"step": "Zr(CH3NCH2)(N(CH3)2)* → Zr(N(CH3)2)* + CH3NCH2*", "values": "as above"}, {"step": "Zr(N(CH3)2)* → Zr* + N(CH3)2*", "values": "as above"}, {"step": "N(CH3)2* → CH3NCH2* + H*", "times": "3", "values": "as above"}, {"step": "CH3NCH2* → CH3NCH2(g)", "times": "4", "values": "as above"}, {"step": "2 H* → H2*", "times": "2", "values": "as above"}, {"step": "H2* → H2(g)", "times": "2", "values": "as above"}, {"step": "Zr* → Zr(s)", "values": "as above"}]}, "by_thermodynamics": {"Zr(N(CH3)2)4": {"reaction": "40/13 ZrAl3(s) + Zr(N(CH3)2)4(g) → 17/13 Al4C3(s) + 4 AlN(s) + 53/13 ZrC(s) + 12 H2(g)", "electronic energy, and free energy at 200, 300 and 400 °C with each gas at 1 bar, in eV": {"rev-vdW-DF2": [-10.34, -18.18, -19.25, -20.35], "r²SCAN+rVV10": [-10.88, -18.72, -19.79, -20.89], "optB88-vdW": [-12.06, -19.9, -20.97, -22.07], "RPBE": [-5.48, -13.32, -14.39, -15.49]}}, "Al(CH3)3": {"reaction": "9/13 ZrAl3(s) + Al(CH3)3(g) → 10/13 Al4C3(s) + 9/13 ZrC(s) + 9/2 H2(g)", "electronic energy, and free energy at 200, 300 and 400 °C with each gas at 1 bar, in eV": {"rev-vdW-DF2": [0.05, -2.14, -2.42, -2.72], "r²SCAN+rVV10": [0.12, -2.06, -2.35, -2.65], "optB88-vdW": [-0.24, -2.43, -2.71, -3.01], "RPBE": [1.48, -0.71, -0.99, -1.29]}}}, "decomposition_in_the_gas": {"method": "Single points in Gaussian bases in our DFT code, on PBE0-D3(BJ) structures, for the single steps that a search with the learned potential OrbMol-v2 found likeliest. Saddles have transition-state theory's rates, and bonds that break without one a ceiling, from rejoining at every collision. Surfaces, chains and routes of several steps aren't counted, and can be far faster. Against 5 measured rates of silanes' and aluminium alkyls' eliminations at high pressure, the rates were off by a mean factor of 18.1 in ωB97M-V, 19.8 in PBE0-D3(BJ) and 86.0 in r²SCAN-D4. So ωB97M-V missed our pass mark (tenfold, with differences under 50% off and 85% right in sign). No transition metal's rate was checked, nor the slowing at low pressure. These rates aren't in the simulation.", "Zr(N(CH3)2)4": {"fastest_at_400_°C": "Zr(N(CH3)2)4 → Zr(CH3NCH2)(N(CH3)2)2 + HN(CH3)2", "log10 of the calculated channels' forward rate per second at 200, 300 and 400 °C": {"ωB97M-V": [-5.9, -2.2, 0.6], "PBE0-D3(BJ)": [-6.7, -2.3, 0.8], "r²SCAN-D4": [-6.7, -2.6, 0.5], "ωB97M(2)": [-6.3, -2.5, 0.5]}}, "Al(CH3)3": {"fastest_at_400_°C": "Al(CH3)3 → Al(CH3)2 + CH3", "log10 of a ceiling on the calculated channels' forward rate per second at 200, 300 and 400 °C": {"ωB97M-V": [-21.6, -14.8, -9.9], "PBE0-D3(BJ)": [-18.9, -12.6, -8.1], "r²SCAN-D4": [-17.6, -11.4, -7.1], "ωB97M(2)": [-21.1, -14.3, -9.6], "CCSD(T)": [-20.3, -13.7, -9.0]}}}}, "simulated_growth": {"about": "Simulated every 25 °C. Growth is the metal's atoms a nm² in the last cycle, and counts from 0.15. That deposit may then still be changing, by tenfold or more. What one reactant deposits otherwise is named at about that share, and etching is a net loss of the metal. Such rates assume an endless supply of gas. Self-limited growth needn't be saturated, since the cycle may clear the residues that stop a reactant by itself. A window is where growth is self-limited, the metal's share of the deposit is within 9 at.% of the film's, the precursor doesn't go on depositing with its residues, and no foreign solid is named. One is named only if it's favoured at the end of every dose (in unlimited growth, of the precursor's), among the elements and the incomplete set of compounds, nearly all binary, that were calculated. The face also has to hold over one atom a nm² of each of its foreign elements, even if only in whole ligands, so a solid may be favoured within a window too. Of several, the one that gains most for each of its atoms is named, though another may be more stable. The precursor's part of a deposit is its metal, and that co-reactant's is all the rest. A rise from one length to the next is steep if each usual dose's length adds over 0.15 atoms a nm², and over a quarter of the usual growth. Growth doesn't count as self-limited where that part passes 45 atoms a nm² (80 for the precursor on a metal, with a co-reactant of Si or B, or with one of Al or Zn where the precursor alone deposits under 0.15) with or after a steep rise, even if it then levels off. Where the hundredfold dose gave under 45, but over 13.5 and over 22.5 times the usual growth, a dose 1,000 times as long was run too, which counts only if its own rise is steep. All those runs start from the clean face, which a longer dose can poison sooner, so a rise can be missed. All four functionals put every checked deposition from a halide, a carbonyl or RuO4 too far uphill, by about half of its enthalpy's mean size, so a lack of growth, or etching, may be false even where they agree.", "doubt": "Any metal from the precursor by itself grows at this compound face's rates, though it would soon cover the face, so such growth may be false. The precursor's carbon has no sink in the model's main runs, so any that stays shuts the face, and limits the growth by assumption. A lack of deposition by the precursor alone, or a window's upper end, is therefore no sign that it's stable. In the other limit, if its carbon can also become graphite with no barrier, which may be too easy, the precursor alone first goes on depositing at 225 °C in rev-vdW-DF2. Near or below the simulated amounts of N*, DFT's layers rebuild the face or react, so their saturation is unsure, and a real face may go on reacting.", "rev-vdW-DF2": {"Zr in a cycle": [0, 0.0096, 0, 0.058, 1.1, 38, 200], "Al in a cycle": [0, 0, 0.006, 0.17, 3.3, 100, 620], "Zr from the precursor alone, with no sink for its carbon": [0, 0, 0.046, 0.068, 1.1, 6.4, 23], "the same if its residues can form solids": [0, 0, 0.059, 0.17, 17, 170, 550], "Zr from the precursor alone, if its residues can form solids, and its carbon graphite, with no barrier": [0, 0, 0.09, 0.83, 21, 200, 1200], "atoms from Al(CH3)3 alone, in one dose after a long exposure of the clean face": [0, 0, 0, 0.084, 1.4, 15, 110], "still_changing_in_the_last_cycle": "175 °C", "C left in broken ligands by its first dose": [1.9, 1.9, 1.7, 5.1, 5.5, 5.5, 2.0], "at_250_°C_where_the_cycles_give_no_growth": {"left_on_each_nm2": {"C2H2*": 4.1, "Al*": 3.3, "N*": 2.1, "CH2*": 0.26}, "most_limiting_step": "C2H2* → C2H2(g), in the dose and purge of Al(CH3)3. Its barrier on the bare face is 2.53 eV. Made ten times faster both ways, it raises the growth a few cycles later from 0.058 to 0.26, the most of 17 tried that pile up no residue."}}, "r²SCAN+rVV10": {"°C": [100, 150, 200, 250, 300, 350, 400], "Zr in a cycle": [0, 0, 0.0059, 0, 0.038, 1.0, 16], "Al in a cycle": [0, 0, 0.023, 0.042, 0.93, 11, 120], "Zr from the precursor alone, with no sink for its carbon": [0, 0, 0, 0.072, 0.12, 0.074, 1.6], "the same if its residues can form solids": [0, 0, 0, 0.09, 0.32, 3.9, 130], "Zr from the precursor alone, if its residues can form solids, and its carbon graphite, with no barrier": [0, 0, 0, 0.1, 0.25, 15, 130], "atoms from Al(CH3)3 alone, in one dose after a long exposure of the clean face": [0, 0, 0, 0.05, 0.96, 11, 91], "still_changing_in_the_last_cycle": "250 °C", "C left in broken ligands by its first dose": [0.18, 2.0, 2.5, 2.1, 5.2, 5.7, 5.5], "at_300_°C_where_the_cycles_give_no_growth": {"left_on_each_nm2": {"Al*": 6.2, "C2H2*": 4.8, "N*": 2.3, "Al(CH3)*": 1.4}, "most_limiting_step": "C2H2* → C2H2(g), in the dose and purge of Al(CH3)3. Its barrier on the bare face is 2.78 eV. Made ten times faster both ways, it raises the growth a few cycles later from 0.038 to 0.3, the most of 22 tried that pile up no residue."}}, "optB88-vdW": {"°C": [100, 150, 200, 250, 300, 350, 400], "Zr in a cycle": [0, 0.0065, 0, 0.096, 2.8, 82, 290], "Al in a cycle": [-0.0052, 0, 0.0075, 0.2, 5.2, 110, 510], "Zr from the precursor alone, with no sink for its carbon": [0, 0, 0.039, 0.44, 7.5, 1.2, 5.5], "the same if its residues can form solids": [0, 0, 0.058, 0.72, 120, 520, 1200], "Zr from the precursor alone, if its residues can form solids, and its carbon graphite, with no barrier": [0, 0, 0.077, 6.7, 130, 750, 2900], "atoms from Al(CH3)3 alone, in one dose after a long exposure of the clean face": [0, 0, 0, 0.031, 0.48, 5.1, 40], "atoms a nm² in a cycle with longer doses of Zr(N(CH3)2)4": {"325 °C": {"times as long": [1, 10, 100], "Zr": [16, 450, 2100], "Al": [27, 130, 100]}}, "atoms a nm² in a cycle with longer doses of Al(CH3)3": {"325 °C": {"times as long": [1, 10, 100], "Zr": [16, 11, 13], "Al": [27, 37, 180]}}, "still_changing_in_the_last_cycle": "75 and 175 °C", "C left in broken ligands by its first dose": [1.5, 1.5, 2.8, 5.1, 5.0, 5.5, 2.4], "at_250_°C_where_the_cycles_give_no_growth": {"left_on_each_nm2": {"N*": 2.5, "C*": 2.3, "C2H2*": 2.1, "CH2*": 1.5}, "most_limiting_step": "C2H2* → C2H2(g), in the dose and purge of Al(CH3)3. Its barrier on the bare face is 2.47 eV. Made ten times faster both ways, it raises the growth a few cycles later from 0.096 to 0.31, the most of 14 tried that pile up no residue."}}, "RPBE": {"°C": [100, 150, 200, 250, 300, 350, 400], "Zr in a cycle": [0, 0, 0, 0, 0, 0, 0], "Al in a cycle": [0, 0, 0, 0.012, 0.86, 7.3, 49], "Zr from the precursor alone, with no sink for its carbon": [0, 0, 0, 0, 0, 0, 0], "Zr from the precursor alone, if its residues can form solids, and its carbon graphite, with no barrier": [0, 0, 0, 0, 0, 0, 0], "atoms from Al(CH3)3 alone, in one dose after a long exposure of the clean face": [0, 0, 0, 0.062, 0.84, 7.3, 49], "still_changing_in_the_last_cycle": "250 °C", "C left in broken ligands by its first dose": [0, 0, 0, 0, 0, 0, 0], "at_300_°C_where_the_cycles_give_no_growth": {"left_on_each_nm2": {"Al*": 12, "CH*": 0.16, "CH2*": 0.16}, "most_limiting_step": "Zr(N(CH3)2)4* → Zr(N(CH3)2)3* + N(CH3)2*, in the dose and purge of Zr(N(CH3)2)4. Its barrier on the bare face is 0.27 eV. Made ten times faster both ways, it raises the growth a few cycles later from 3.5e-08 to 3.4e-07, the most of 34 tried that pile up no residue."}}, "rev-vdW-DF2, if every adsorbate crowds every other": {"50 to 125 °C": "no growth of ZrAl3, with solid ZrN favoured", "150 to 275 °C": "no growth of ZrAl3, with solid ZrC favoured", "300 to 325 °C": "unlimited growth, with solid ZrC favoured; the co-reactant by itself, from the clean face, goes on depositing its own metal; the precursor by itself deposits more if its residues can form ZrC", "350 °C": "unlimited growth, with solid ZrN favoured; the co-reactant by itself, from the clean face, goes on depositing its own metal; the precursor by itself deposits more if its residues can form ZrC", "375 to 400 °C": "unlimited growth, off the film's composition, with solid ZrN favoured; a dose converts or removes nearly all of the main solid within reach, so the amounts may depend on that assumed depth; the precursor by itself deposits more if its residues can form ZrC", "425 °C": "unlimited growth, off the film's composition, with solid ZrN favoured; a dose converts or removes nearly all of the main solid within reach, so the amounts may depend on that assumed depth; the precursor by itself deposits more if its residues can form ZrN", "450 to 475 °C": "unlimited growth, with solid ZrN favoured; a dose converts or removes nearly all of the main solid within reach, so the amounts may depend on that assumed depth; the co-reactant by itself, from the clean face, goes on depositing its own metal; the precursor by itself deposits more if its residues can form ZrN", "500 to 525 °C": "unlimited growth, off the film's composition, with solid ZrN favoured; a dose converts or removes nearly all of the main solid within reach, so the amounts may depend on that assumed depth; the co-reactant by itself, from the clean face, goes on depositing its own metal; the precursor by itself deposits more if its residues can form ZrC", "550 to 650 °C": "unlimited growth, off the film's composition, with solid ZrN favoured; the co-reactant by itself, from the clean face, goes on depositing its own metal; the precursor by itself deposits more if its residues can form Zr3N4"}}, "one_simulated_cycle": {"about": "Only the largest amounts are given.", "doses": [{"dose": "Zr(N(CH3)2)4", "gases_given_off_less_taken_up": {"CH3NCH2(g)": 1.1, "H2(g)": 0.51, "Zr(N(CH3)2)4(g)": -0.34, "C2H2(g)": 0.16}, "left_after_its_purge": {"C2H2*": 4.0, "N*": 1.3, "Al*": 1.1, "C*": 0.43, "C2*": 0.36, "CH2*": 0.28}, "change_in_solids": {"ZrAl3(s)": 0.33}}, {"dose": "Al(CH3)3", "gases_given_off_less_taken_up": {"H2(g)": 3.2, "C2H2(g)": 1.4, "Al(CH3)3(g)": -1.3, "Al(N(CH3)2)(CH3)2(g)": 0.25, "CH3(g)": 0.096, "CH4(g)": 0.018, "HCN(g)": 0.0085}, "left_after_its_purge": {"C2H2*": 4.1, "Al*": 2.3, "N*": 1.3, "C2*": 0.42, "C*": 0.35, "CH2*": 0.25}, "change_in_solids": {}}], "atoms_still_piling_up_in_each_cycle": {"C": 0.01, "H": 0.0099}}, "simulated_window_up_to_400_°C": {"rev-vdW-DF2": "none", "r²SCAN+rVV10": "none", "optB88-vdW": "none", "RPBE": "none", "agreement": "No functional has one.", "rev-vdW-DF2, if every adsorbate crowds every other": "none"}}